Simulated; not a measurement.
{"formula": "AlPO4·2H2O", "space_group": "P2_1/c", "property": "elastic stiffness", "method": {"name": "r²SCAN, from the stresses under small strains with the atoms relaxed, at 0 K", "program": "dft", "known_error": "In our tests of r²SCAN on semiconductors and insulators without moments, the bulk modulus was typically 6% from the measured one (167 crystals), and the shear modulus 4%, mostly too high (57)."}, "notes": ["The remaining notes are on the crystal's structure and ground state.", "The gap in r²SCAN is typically 20 to 30% too narrow, by our tests."], "caution": "Some of these results are doubtful; see the notes after them.", "structure": {"cell": {"a": 5.167, "b": 9.56, "c": 9.816, "beta": 121}, "sites": [["Al", "4e", 0.102, 0.1769, 0.1971], ["H", "4e", 0.1158, 0.04, 0.7721], ["H", "4e", 0.2944, 0.1657, 0.5004], ["H", "4e", 0.394, 0.5638, 0.322], ["H", "4e", 0.4364, 0.6698, 0.0292], ["P", "4e", 0.2733, 0.6446, 0.682], ["O", "4e", 0.09, 0.6754, 0.7625], ["O", "4e", 0.1296, 0.7163, 0.5193], ["O", "4e", 0.189, 0.557, 0.3044], ["O", "4e", 0.2837, 0.0155, 0.1674], ["O", "4e", 0.3522, 0.1422, 0.4228], ["O", "4e", 0.4053, 0.2027, 0.7124]], "relaxed_in": "r²SCAN", "starting_structure": "a measured one from the Crystallography Open Database"}, "values": {"bulk_modulus_GPa": null, "shear_modulus_GPa": null, "young_modulus_GPa": null, "poisson_ratio": null, "elastically_stable": null, "elastic_constants_GPa": null, "density_g_per_cm3": 2.52}, "measured": ["Measured: density 2.54 g/cm³ (metavariscite, specific gravity of mineral).", "Measured: density 2.54 g/cm³ (metavariscite).", "Measured: density 2.51 g/cm³ (metavariscite)."], "ground_state": {"method": "r²SCAN", "program": "dft", "energy_above_hull_meV_per_atom": 0, "magnetic_order": "none"}, "notes_on_the_results": {"notes": ["A strain of about 1% moves atoms by up to 0.16 Å, too far for the stresses to be taken as linear in it, so there are no reliable elastic constants. The crystal is very soft along that motion, or unstable. Atoms of the site O3, counting that element's sites in the structure's order, move furthest, one of them roughly along [101], under the strain ε₂ = +1%, ε₄ = −1.5% (x along a and y in the plane of a and b).", "A linear fit to the stresses all the same gives, in GPa, C₁₁ = 202, C₁₂ = 61.9, C₁₃ = 43.8, C₂₂ = 86.1, C₂₃ = 46.1, C₃₃ = 160, C₄₄ = 37.7, C₅₅ = 43.1, C₆₆ = 63.3, C₁₅ = 17.2, C₂₅ = −18.6, C₃₅ = 10.7, C₄₆ = −3.7 (atoms relaxed under strains of about 1%, x along a and y in the plane of a and b). Hill's mean of those gives a bulk modulus of 77.7 GPa and a shear modulus of 41.9 GPa. These numbers may be far off, and don't count as results."]}, "run_times": {"this_property": ["r²SCAN relaxation in a fixed cell for the elastic constants, 8 runs (48 atoms, 54 k-points): from 22 s to 38 s (both of those: 7 steps) on 16 vCPUs (AMD EPYC), summing to 4.3 min."]}}